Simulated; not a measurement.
{"fragment": "CCHC(CC)CHCHCC", "formula": "C9H3", "face": "Ru(0001)", "about": "Part of a network of reactions for the thermal atomic layer deposition of Ru on itself. The slab was cut from the crystal at rev-vdW-DF2's lattice (a = 2.711, c = 4.276 Å), and is 6.4 Å thick, with its lowest 50% of atoms held. In rev-vdW-DF2's tests of this slab with Cl, CO and an adatom, a finer k-mesh than the energies' moved an energy of adsorption by up to 0.01 eV (0.5%), a wider cell (where the site was the same) by 0.01 eV (0.6%), and more held layers by 0.07 eV (3.3%), where the percentages are of those energies' mean size.", "method": "Plane-wave PAW DFT. rev-vdW-DF2 made the structures and vibrations, from starts that learned potentials proposed, and r²SCAN+rVV10, optB88-vdW and RPBE are single points on those structures. optB88-vdW is close kin to rev-vdW-DF2, so their agreement shows little, and RPBE has no dispersion, so it binds large fragments too weakly. A star marks what is adsorbed. Each fragment is alone in its cell on a clean face, where a film that grows is crowded and rough. Energies are electronic, with no zero-point energy unless they say so. The slab is Ru64, with its lowest 32 atoms held, in a cell of 1.02 nm² by 25 Å, with a dipole correction. Its k-mesh is 2×2 shifted for structures and 3×3 shifted for energies, which are extrapolated from a Gaussian smearing of 0.2 eV. Each energy had a search for lower electronic states. rev-vdW-DF2's also tested for a magnet, and the other methods have spin only where it found one. Free molecules and solids were relaxed in rev-vdW-DF2 too, in cells and meshes of their own, and each method has one cutoff for them and the slab. Atoms count as bonded within 1.22 times the sum of their covalent radii plus 0.1 Å, and hollows of different stacking aren't told apart. Wavenumbers are with the slab held still, so by the reduced mass the stretch of a bond to one of its atoms is too low, by up to about half where that atom is much the lighter.", "search": "The learned potential PET-MAD relaxed 112 starts, which were made by docking it at random sites. It then tried 96 changes to the lowest. Another learned potential relaxed 144 more starts. DFT relaxed 5 of the proposed structures.", "known_errors": ["Against 9 binding energies of H, O and small molecules on Ru, Rh and Ir, derived from measurements, the mean absolute error was 0.33 eV (29% of the mean size) in rev-vdW-DF2, 0.49 (43%) in r²SCAN+rVV10, 0.33 (29%) in optB88-vdW and 0.29 (25%) in RPBE. In rev-vdW-DF2, all of them were too strong. RPBE's error is mostly that of NH₃ and two alkanes, which it binds too weakly or not at all. In rev-vdW-DF2, 7 differences between them of over 0.2 eV (0.61 on average) were 25% off, and 100% had the right sign. So rev-vdW-DF2 missed our pass mark (0.2 eV and 25%, with differences under 50% off and 85% right in sign). Trends between faces are barely tested. No measured case had a halogen, a precursor or a large ligand, or was on Mo or a compound.", "A random 75 early fragments were searched again, about three times as hard and from another seed. In rev-vdW-DF2 that found a state over 0.1 eV lower (3% of a mean formation energy) in 6 of them, by at most 0.8 eV. The larger ones among them had had about 50 to 65 starts on PET-MAD, where later ones have 112."], "first_starts_that_became_something_else_on_PET-MAD": {"cyclo[C(CC)(CHCHCC)CCH]*": 4, "cyclo[C(C)CCHC(CC)CHCH]*": 3, "cyclo[C(C)CCC(CHC)CHCH]*": 1, "cyclo[C(CC)CHCCH(CC)CH]*": 1, "others": 6}, "formation_energy_eV": {"reaction": "9 CH4(g) → CCHC(CC)CHCHCC* + 16.5 H2(g)", "rev-vdW-DF2": 9.86, "r²SCAN+rVV10": 10.95, "optB88-vdW": 10.2, "RPBE": 13.08, "range": "3.22 eV, 29% of their mean size (1.09 eV without RPBE)", "signs": "agree"}, "in_rev-vdW-DF2": {"bonded": "C to 3 Ru (×5); C to 1 Ru (×4)", "bonds_to_the_slab_Å": {"C1–Ru(s)": [2.0, 2.09, 2.14], "C2–Ru(s)": [2.07, 2.42, 2.44], "C3–Ru(s)": [2.29], "C5–Ru(s)": [2.35], "C7–Ru(s)": [2.22], "C8–Ru(s)": [2.13, 2.26, 2.53], "C9–Ru(s)": [1.99, 2.19, 2.22], "C10–Ru(s)": [2.23], "C12–Ru(s)": [1.97, 2.05, 2.11]}, "own_bonds_Å": {"C1–C2": 1.37, "C2–C3": 1.43, "C3–C5": 1.43, "C5–C7": 1.48, "C7–C8": 1.45, "C8–C9": 1.35, "C7–C10": 1.45, "C10–C12": 1.43}, "bader_charge_e": -1.93, "bader_charges_e": {"C1": -0.43, "C2": -0.32, "C3": -0.04, "C5": -0.08, "C7": -0.02, "C8": -0.34, "C9": -0.37, "C10": -0.05, "C12": -0.49}, "work_function_eV": {"clean": 5.3, "with_it": 4.69}, "d_band_centre_of_the_bonded_atoms_when_clean_eV": -1.46, "largest_move_of_a_slab_atom_Å": 0.22, "wavenumbers_cm-1": "193 201 232 271 298 326 346 350 380 392 426 438 458 486 510 529 551 612 691 764 797 845 866 914 1049 1140 1187 1233 1315 1320 1379 1492 1514 3031 3045 3059", "poses_and_their_eV_above_it_on_the_structures_mesh": [["C to 3 Ru (×5); C to 1 Ru (×4)", 0.0], ["C to 3 Ru (×5); C to 1 Ru (×2)", 0.21], ["C to 3 Ru (×5); C to 1 Ru (×2)", 0.29], ["C to 3 Ru (×3); C to 1 Ru (×3); C to 2 Ru", 0.3], ["C to 3 Ru (×3); C to 2 Ru (×2); C to 1 Ru", 0.44]], "structure_Å": "C1 0.00 0.00 1.36; C2 1.28 0.36 1.69; C3 2.19 1.20 2.39; H4 1.76 2.04 2.96; C5 3.62 1.11 2.36; H6 4.14 1.95 2.83; C7 4.44 -0.10 2.13; C8 5.81 0.12 1.67; C9 6.91 0.88 1.49; C10 3.82 -1.40 2.16; H11 2.86 -1.46 2.68; C12 4.18 -2.47 1.28; Ru(s) -1.31 -0.84 0.11; Ru(s) 1.42 -0.82 0.00; Ru(s) 0.04 1.61 0.04; Ru(s) 2.79 1.59 0.22; Ru(s) 4.08 -0.77 0.04; Ru(s) 6.86 -0.84 0.09; Ru(s) 5.47 1.58 -0.02; Ru(s) 8.14 1.57 0.09; Ru(s) 2.72 -3.21 0.06; Ru(s) 5.56 -3.21 0.07"}, "run_times": ["a search for a fragment's poses with the learned potential PET-MAD (76 atoms): 431 s on 16 vCPUs (AMD EPYC).", "relaxations with a learned potential, and not DFT (76 atoms): 13 s on one shared H100.", "rev-vdW-DF2 relaxation of a slab, 6 runs (64 to 76 atoms): 29 to 88 s each on 16 vCPUs (AMD EPYC).", "rev-vdW-DF2 single point on a slab, with a search for lower electronic states, 3 runs (64 to 76 atoms): 18 to 319 s each on 16 vCPUs (AMD EPYC).", "r²SCAN+rVV10 single point on a slab, with a search for lower electronic states, 2 runs (64 to 76 atoms): 115 to 140 s each on 16 vCPUs (AMD EPYC).", "optB88-vdW single point on a slab, with a search for lower electronic states, 2 runs (64 to 76 atoms): 35 to 49 s each on 16 vCPUs (AMD EPYC).", "RPBE single point on a slab, with a search for lower electronic states, 2 runs (64 to 76 atoms): 31 to 40 s each on 16 vCPUs (AMD EPYC).", "rev-vdW-DF2 force constants of an adsorbate by finite differences in the DFT code, 2 runs (76 atoms): 468 to 733 s each on 16 vCPUs (AMD EPYC)."]}